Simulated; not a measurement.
{"material": "amorphous Ti₀.₈Sc₀.₂O₁.₃₈N₀.₃₅ on GaN", "family": "amorphous insulators on GaN and silicon carbide", "design": {"channel": "GaN", "host": "Ti", "guest": "Sc", "share": 0.2, "nitrogen": 0.2}, "what": "one periodic stack of amorphous Ti₀.₈Sc₀.₂O₁.₃₈N₀.₃₅ and GaN(0001), with two interfaces", "formula": "Ga120Sc8Ti33H18N136O63", "method": "Quenched from the melt with the learned potential PET-MAD, and partly relaxed in r²SCAN with the channel's inner planes held. The barriers use this stack's line-up, HSE06 edges for the channel, and dielectric-dependent PBE0 edges for the vibrating glass. The channel is two mirrored halves, whose backs are capped with hydrogen and face each other across a gap.", "check_against_measurements": {"summary": "Barriers for holes were compared with 18 photoemission values from three groups, mostly of simple oxides on GaN. A change of insulator within one group's values was 0.63 eV off, against 1.03 eV for predicting no change, but among the metal oxides alone it was hardly better than predicting no change. Barriers for electrons failed the same check (1.6 eV off, no better than no change), and oxynitrides, the interface's own dipole and the other properties are unchecked.", "properties": {"barrier for holes": {"bar": "missed, with an error in a change of 0.63 eV, where 0.5 was allowed and predicting no change gives 1.03", "least_change_taken_as_resolved": "0.65 eV"}}, "failed": {"barrier for electrons": "an error in a change of 1.63 eV, against a bar of 0.50 and 1.60 for predicting no change"}}, "known_limit": "Against 12 measured cases on GaN and SiC, ten of this method's conduction edges were within about 0.8 eV, as often high as low. MgO's was about 3 eV too low, and that of an oxide of Al and Ti 1.5 eV too high. So a change in the barrier for electrons between insulators was no better than predicting none.", "caveats": ["By our own rule, a cell is partly crystallised if its cations' strongest Bragg peak is over half a perfect crystal's. Glassy ones have 0.15 to 0.4 of it, and some lie between.", "The hybrid's gaps of these glasses can miss those of real films by about 2 eV either way. Silica's is 9.9 eV against a measured 8.9 (Afanas'ev and Stesmans, 2000), and MgO's barriers on GaN are 2.3 eV for holes and 0.1 for electrons, against a measured 1.2 and 2.8 (Supardan and colleagues, 2019)."], "against_photoemission": "This very pair wasn't compared. In the check's TiO₂ on GaN, the insulator's conduction edge over the channel's valence edge is 0.53 eV above one group's measured value, and the barrier for holes is 0.34 eV above one group's measured value. Nitrogen moves the valence edge, and this design may miss by another amount.", "quench_ps": 13.8, "partly_crystallised": false, "strongest_bragg_peak_of_the_cations": 0.35, "barriers_ev": {"electrons": 0.016, "holes": 0.354}, "r2scan_gap_at_one_k_point_ev": 2.123, "largest_force_left_ev_angstrom": 0.108, "structure_from_learned_potential": {"lattice_angstrom": [[9.567, 5.524, 0.0], [-9.567, 5.524, 0.0], [0.0, 0.0, 45.787]], "sites_fractional": [["Ga", 0.9912, 0.4974, 0.6119], ["Ga", 0.1657, 0.8364, 0.6126], ["Ga", 0.9965, 0.998, 0.6121], ["Ga", 0.1581, 0.3295, 0.6148], ["Ga", 0.3303, 0.6659, 0.6147], ["Ga", 0.3306, 0.1637, 0.6103], ["Ga", 0.4893, 0.4927, 0.6145], ["Ga", 0.6635, 0.833, 0.6107], ["Ga", 0.4985, 0.9992, 0.6112], ["Ga", 0.6639, 0.3323, 0.6133], ["Ga", 0.8261, 0.6622, 0.611], ["Ga", 0.8288, 0.1663, 0.6134], ["N", 0.1633, 0.6656, 0.5999], ["N", 0.3326, 0.9984, 0.5976], ["N", 0.1622, 0.1649, 0.5985], ["N", 0.3256, 0.4982, 0.5999], ["N", 0.4952, 0.8305, 0.5987], ["N", 0.4986, 0.3324, 0.5989], ["N", 0.6562, 0.6611, 0.5986], ["N", 0.8305, 0.0008, 0.5984], ["N", 0.6632, 0.1671, 0.5983], ["N", 0.8265, 0.4967, 0.5976], ["N", 0.9965, 0.83, 0.5983], ["N", 0.9958, 0.333, 0.5988], ["Ga", 0.1667, 0.6665, 0.5567], ["Ga", 0.3333, 0.9996, 0.5554], ["Ga", 0.1658, 0.167, 0.556], ["Ga", 0.3321, 0.4999, 0.557], ["Ga", 0.4989, 0.8324, 0.5559], ["Ga", 0.5009, 0.3341, 0.5562], ["Ga", 0.6646, 0.6652, 0.556], ["Ga", 0.8333, 0.0008, 0.5559], ["Ga", 0.6668, 0.1674, 0.556], ["Ga", 0.8324, 0.499, 0.5555], ["Ga", 0.0, 0.8331, 0.5559], ["Ga", 0.9998, 0.3332, 0.5564], ["N", 0.0, 0.5, 0.5421], ["N", 0.1667, 0.8333, 0.5421], ["N", 0.0, 0.0, 0.5421], ["N", 0.1667, 0.3333, 0.5421], ["N", 0.3333, 0.6667, 0.5421], ["N", 0.3333, 0.1667, 0.5421], ["N", 0.5, 0.5, 0.5421], ["N", 0.6667, 0.8333, 0.5421], ["N", 0.5, 0.0, 0.5421], ["N", 0.6667, 0.3333, 0.5421], ["N", 0.8333, 0.6667, 0.5421], ["N", 0.8333, 0.1667, 0.5421], ["Ga", 0.0, 0.5, 0.4993], ["Ga", 0.1667, 0.8333, 0.4993], ["Ga", 0.0, 0.0, 0.4993], ["Ga", 0.1667, 0.3333, 0.4993], ["Ga", 0.3333, 0.6667, 0.4993], ["Ga", 0.3333, 0.1667, 0.4993], ["Ga", 0.5, 0.5, 0.4993], ["Ga", 0.6667, 0.8333, 0.4993], ["Ga", 0.5, 0.0, 0.4993], ["Ga", 0.6667, 0.3333, 0.4993], ["Ga", 0.8333, 0.6667, 0.4993], ["Ga", 0.8333, 0.1667, 0.4993], ["N", 0.1667, 0.6667, 0.4854], ["N", 0.3333, 1.0, 0.4854], ["N", 0.1667, 0.1667, 0.4854], ["N", 0.3333, 0.5, 0.4854], ["N", 0.5, 0.8333, 0.4854], ["N", 0.5, 0.3333, 0.4854], ["N", 0.6667, 0.6667, 0.4854], ["N", 0.8333, 1.0, 0.4854], ["N", 0.6667, 0.1667, 0.4854], ["N", 0.8333, 0.5, 0.4854], ["N", 0.0, 0.8333, 0.4854], ["N", 1.0, 0.3333, 0.4854], ["Ga", 0.1667, 0.6667, 0.4426], ["Ga", 0.3333, 1.0, 0.4426], ["Ga", 0.1667, 0.1667, 0.4426], ["Ga", 0.3333, 0.5, 0.4426], ["Ga", 0.5, 0.8333, 0.4426], ["Ga", 0.5, 0.3333, 0.4426], ["Ga", 0.6667, 0.6667, 0.4426], ["Ga", 0.8333, 1.0, 0.4426], ["Ga", 0.6667, 0.1667, 0.4426], ["Ga", 0.8333, 0.5, 0.4426], ["Ga", 0.0, 0.8333, 0.4426], ["Ga", 1.0, 0.3333, 0.4426], ["N", 0.0, 0.5, 0.4286], ["N", 0.1667, 0.8333, 0.4286], ["N", 0.0, 0.0, 0.4286], ["N", 0.1667, 0.3333, 0.4286], ["N", 0.3333, 0.6667, 0.4286], ["N", 0.3333, 0.1667, 0.4286], ["N", 0.5, 0.5, 0.4286], ["N", 0.6667, 0.8333, 0.4286], ["N", 0.5, 0.0, 0.4286], ["N", 0.6667, 0.3333, 0.4286], ["N", 0.8333, 0.6667, 0.4286], ["N", 0.8333, 0.1667, 0.4286], ["Ga", 0.0, 0.5, 0.3859], ["Ga", 0.1667, 0.8333, 0.3859], ["Ga", 0.0, 0.0, 0.3859], ["Ga", 0.1667, 0.3333, 0.3859], ["Ga", 0.3333, 0.6667, 0.3859], ["Ga", 0.3333, 0.1667, 0.3859], ["Ga", 0.5, 0.5, 0.3859], ["Ga", 0.6667, 0.8333, 0.3859], ["Ga", 0.5, 0.0, 0.3859], ["Ga", 0.6667, 0.3333, 0.3859], ["Ga", 0.8333, 0.6667, 0.3859], ["Ga", 0.8333, 0.1667, 0.3859], ["N", 0.1667, 0.6667, 0.3719], ["N", 0.3333, 1.0, 0.3719], ["N", 0.1667, 0.1667, 0.3719], ["N", 0.3333, 0.5, 0.3719], ["N", 0.5, 0.8333, 0.3719], ["N", 0.5, 0.3333, 0.3719], ["N", 0.6667, 0.6667, 0.3719], ["N", 0.8333, 1.0, 0.3719], ["N", 0.6667, 0.1667, 0.3719], ["N", 0.8333, 0.5, 0.3719], ["N", 0.0, 0.8333, 0.3719], ["N", 1.0, 0.3333, 0.3719], ["H", 0.3333, 1.0, 0.3496], ["H", 0.1667, 0.1667, 0.3496], ["H", 0.3333, 0.5, 0.3496], ["H", 0.5, 0.8333, 0.3496], ["H", 0.6667, 0.6667, 0.3496], ["H", 0.6667, 0.1667, 0.3496], ["H", 0.8333, 0.5, 0.3496], ["H", 0.0, 0.8333, 0.3496], ["H", 1.0, 0.3333, 0.3496], ["Ga", 0.0042, 0.5001, 0.0004], ["Ga", 0.1736, 0.8377, 0.9996], ["Ga", 0.007, 0.0015, 0.001], ["Ga", 0.1739, 0.3369, 0.9988], ["Ga", 0.3376, 0.6698, 0.0022], ["Ga", 0.3395, 0.1711, 0.9979], ["Ga", 0.5062, 0.5052, 0.9999], ["Ga", 0.6694, 0.8363, 0.9996], ["Ga", 0.505, 0.004, 0.9993], ["Ga", 0.6725, 0.3365, 0.9999], ["Ga", 0.8358, 0.6668, 0.0011], ["Ga", 0.8379, 0.1679, 0.0005], ["N", 0.1687, 0.6691, 0.0139], ["N", 0.3383, 0.0051, 0.0139], ["N", 0.1734, 0.1714, 0.0136], ["N", 0.3381, 0.5028, 0.0142], ["N", 0.5041, 0.8377, 0.0144], ["N", 0.505, 0.3368, 0.0134], ["N", 0.6705, 0.6716, 0.0144], ["N", 0.8383, 0.0006, 0.0134], ["N", 0.6715, 0.1694, 0.014], ["N", 0.8382, 0.5001, 0.0143], ["N", 0.0044, 0.8324, 0.0139], ["N", 0.0057, 0.3331, 0.0138], ["Ga", 0.1665, 0.6672, 0.0568], ["Ga", 0.3342, 0.0011, 0.0563], ["Ga", 0.1683, 0.1679, 0.0563], ["Ga", 0.334, 0.4998, 0.0568], ["Ga", 0.5008, 0.8343, 0.0568], ["Ga", 0.5005, 0.3333, 0.0562], ["Ga", 0.6669, 0.6674, 0.0567], ["Ga", 0.8338, 0.9998, 0.0565], ["Ga", 0.6671, 0.1669, 0.0565], ["Ga", 0.8337, 0.4993, 0.0568], ["Ga", 0.0008, 0.8329, 0.0567], ["Ga", 0.0013, 0.3332, 0.0565], ["N", 0.0, 0.5, 0.0707], ["N", 0.1667, 0.8333, 0.0707], ["N", 0.0, 0.0, 0.0707], ["N", 0.1667, 0.3333, 0.0707], ["N", 0.3333, 0.6667, 0.0707], ["N", 0.3333, 0.1667, 0.0707], ["N", 0.5, 0.5, 0.0707], ["N", 0.6667, 0.8333, 0.0707], ["N", 0.5, 0.0, 0.0707], ["N", 0.6667, 0.3333, 0.0707], ["N", 0.8333, 0.6667, 0.0707], ["N", 0.8333, 0.1667, 0.0707], ["Ga", 0.0, 0.5, 0.1134], ["Ga", 0.1667, 0.8333, 0.1134], ["Ga", 0.0, 0.0, 0.1134], ["Ga", 0.1667, 0.3333, 0.1134], ["Ga", 0.3333, 0.6667, 0.1134], ["Ga", 0.3333, 0.1667, 0.1134], ["Ga", 0.5, 0.5, 0.1134], ["Ga", 0.6667, 0.8333, 0.1134], ["Ga", 0.5, 0.0, 0.1134], ["Ga", 0.6667, 0.3333, 0.1134], ["Ga", 0.8333, 0.6667, 0.1134], ["Ga", 0.8333, 0.1667, 0.1134], ["N", 0.1667, 0.6667, 0.1274], ["N", 0.3333, 1.0, 0.1274], ["N", 0.1667, 0.1667, 0.1274], ["N", 0.3333, 0.5, 0.1274], ["N", 0.5, 0.8333, 0.1274], ["N", 0.5, 0.3333, 0.1274], ["N", 0.6667, 0.6667, 0.1274], ["N", 0.8333, 1.0, 0.1274], ["N", 0.6667, 0.1667, 0.1274], ["N", 0.8333, 0.5, 0.1274], ["N", 0.0, 0.8333, 0.1274], ["N", 1.0, 0.3333, 0.1274], ["Ga", 0.1667, 0.6667, 0.1702], ["Ga", 0.3333, 1.0, 0.1702], ["Ga", 0.1667, 0.1667, 0.1702], ["Ga", 0.3333, 0.5, 0.1702], ["Ga", 0.5, 0.8333, 0.1702], ["Ga", 0.5, 0.3333, 0.1702], ["Ga", 0.6667, 0.6667, 0.1702], ["Ga", 0.8333, 1.0, 0.1702], ["Ga", 0.6667, 0.1667, 0.1702], ["Ga", 0.8333, 0.5, 0.1702], ["Ga", 0.0, 0.8333, 0.1702], ["Ga", 1.0, 0.3333, 0.1702], ["N", 0.0, 0.5, 0.1841], ["N", 0.1667, 0.8333, 0.1841], ["N", 0.0, 0.0, 0.1841], ["N", 0.1667, 0.3333, 0.1841], ["N", 0.3333, 0.6667, 0.1841], ["N", 0.3333, 0.1667, 0.1841], ["N", 0.5, 0.5, 0.1841], ["N", 0.6667, 0.8333, 0.1841], ["N", 0.5, 0.0, 0.1841], ["N", 0.6667, 0.3333, 0.1841], ["N", 0.8333, 0.6667, 0.1841], ["N", 0.8333, 0.1667, 0.1841], ["Ga", 0.0, 0.5, 0.2269], ["Ga", 0.1667, 0.8333, 0.2269], ["Ga", 0.0, 0.0, 0.2269], ["Ga", 0.1667, 0.3333, 0.2269], ["Ga", 0.3333, 0.6667, 0.2269], ["Ga", 0.3333, 0.1667, 0.2269], ["Ga", 0.5, 0.5, 0.2269], ["Ga", 0.6667, 0.8333, 0.2269], ["Ga", 0.5, 0.0, 0.2269], ["Ga", 0.6667, 0.3333, 0.2269], ["Ga", 0.8333, 0.6667, 0.2269], ["Ga", 0.8333, 0.1667, 0.2269], ["N", 0.1667, 0.6667, 0.2409], ["N", 0.3333, 1.0, 0.2409], ["N", 0.1667, 0.1667, 0.2409], ["N", 0.3333, 0.5, 0.2409], ["N", 0.5, 0.8333, 0.2409], ["N", 0.5, 0.3333, 0.2409], ["N", 0.6667, 0.6667, 0.2409], ["N", 0.8333, 1.0, 0.2409], ["N", 0.6667, 0.1667, 0.2409], ["N", 0.8333, 0.5, 0.2409], ["N", 0.0, 0.8333, 0.2409], ["N", 1.0, 0.3333, 0.2409], ["H", 0.3333, 1.0, 0.2631], ["H", 0.1667, 0.1667, 0.2631], ["H", 0.3333, 0.5, 0.2631], ["H", 0.5, 0.8333, 0.2631], ["H", 0.6667, 0.6667, 0.2631], ["H", 0.6667, 0.1667, 0.2631], ["H", 0.8333, 0.5, 0.2631], ["H", 0.0, 0.8333, 0.2631], ["H", 1.0, 0.3333, 0.2631], ["N", 0.7918, 0.6433, 0.6521], ["Ti", 0.8184, 0.8161, 0.6678], ["O", 0.519, 0.3543, 0.9161], ["O", 0.0164, 0.3701, 0.9131], ["O", 0.1655, 0.4383, 0.7483], ["O", 0.2485, 0.5884, 0.8055], ["O", 0.5026, 0.9743, 0.8071], ["O", 0.6796, 0.3382, 0.6554], ["N", 0.0289, 0.6094, 0.7456], ["O", 0.7251, 0.5407, 0.7122], ["O", 0.0458, 0.8593, 0.7447], ["N", 0.3573, 0.529, 0.9129], ["O", 0.848, 0.8274, 0.7068], ["Ti", 0.6983, 0.5213, 0.9343], ["O", 0.2805, 0.3795, 0.7892], ["Ti", 0.4357, 0.0159, 0.8698], ["O", 0.2064, 0.5433, 0.8606], ["O", 0.9652, 0.9563, 0.6515], ["Ti", 0.6252, 0.627, 0.7278], ["O", 0.8452, 0.3255, 0.7047], ["O", 0.8087, 0.6328, 0.9621], ["Ti", 0.7079, 0.0227, 0.9349], ["O", 0.0197, 0.8216, 0.9141], ["O", 0.6535, 0.8445, 0.9588], ["Ti", 0.2895, 0.2876, 0.6705], ["Ti", 0.5867, 0.903, 0.8337], ["Ti", 0.6505, 0.1602, 0.675], ["O", 0.761, 0.9605, 0.8192], ["O", 0.1934, 0.0641, 0.8107], ["N", 0.2024, 0.6761, 0.9121], ["O", 0.6161, 0.1179, 0.7544], ["Ti", 0.5677, 0.6228, 0.8338], ["Sc", 0.2157, 0.4081, 0.832], ["O", 0.9099, 0.2715, 0.7566], ["Sc", 0.0237, 0.0244, 0.722], ["O", 0.3852, 0.0199, 0.9089], ["O", 0.6735, 0.6604, 0.9137], ["Ti", 0.0768, 0.2769, 0.7731], ["O", 0.3427, 0.7004, 0.7489], ["Ti", 0.8117, 0.5173, 0.6737], ["N", 0.9597, 0.9149, 0.8596], ["Ti", 0.7644, 0.1128, 0.7354], ["O", 0.4313, 0.4361, 0.6527], ["Ti", 0.3434, 0.8222, 0.9383], ["O", 0.6012, 0.0262, 0.8625], ["O", 0.9308, 0.8907, 0.7993], ["Ti", 0.2245, 0.7695, 0.7428], ["Ti", 0.5442, 0.6798, 0.9332], ["N", 0.5151, 0.5175, 0.9581], ["Ti", 0.1085, 0.9114, 0.7856], ["O", 0.2016, 0.2282, 0.8475], ["Ti", 0.3467, 0.2301, 0.827], ["O", 0.6673, 0.8325, 0.6521], ["O", 0.0456, 0.996, 0.9622], ["Ti", 0.7481, 0.8451, 0.7843], ["O", 0.3296, 0.6766, 0.9615], ["O", 0.1329, 0.0883, 0.9081], ["O", 0.6511, 0.0259, 0.7021], ["O", 0.4762, 0.1324, 0.6945], ["Sc", 0.1498, 0.6727, 0.6727], ["O", 0.2112, 0.863, 0.9587], ["O", 0.8194, 0.9901, 0.9107], ["O", 0.5199, 0.0046, 0.6522], ["Ti", 0.0226, 0.6635, 0.9028], ["Ti", 0.52, 0.1619, 0.937], ["N", 0.0747, 0.7661, 0.8085], ["Sc", 0.5212, 0.8368, 0.6772], ["O", 0.976, 0.6664, 0.6943], ["O", 0.8292, 0.1568, 0.9597], ["O", 0.5277, 0.6889, 0.7034], ["O", 0.0295, 0.2538, 0.8129], ["O", 0.2063, 0.3654, 0.9581], ["Ti", 0.9593, 0.9464, 0.8993], ["N", 0.5148, 0.7278, 0.8568], ["O", 0.9727, 0.5167, 0.652], ["Ti", 0.475, 0.0718, 0.7794], ["O", 0.4888, 0.8152, 0.9144], ["Ti", 0.8579, 0.3537, 0.9315], ["O", 0.3192, 0.1483, 0.6505], ["O", 0.9399, 0.1449, 0.7076], ["N", 0.8171, 0.1819, 0.6541], ["O", 0.7691, 0.9704, 0.7555], ["Ti", 0.3767, 0.5929, 0.7781], ["Sc", 0.0148, 0.0696, 0.8278], ["Ti", 0.3825, 0.3701, 0.9351], ["O", 0.7567, 0.7104, 0.7575], ["N", 0.1189, 0.1504, 0.7583], ["Sc", 0.1765, 0.6843, 0.8342], ["O", 0.3094, 0.3438, 0.7091], ["Sc", 0.3404, 0.2977, 0.7551], ["O", 0.1228, 0.4935, 0.6979], ["Ti", 0.9145, 0.6845, 0.7301], ["O", 0.4224, 0.153, 0.8493], ["N", 0.8502, 0.5025, 0.9141], ["Ti", 0.0033, 0.4379, 0.7315], ["Ti", 0.3052, 0.0174, 0.6803], ["O", 0.3383, 0.6927, 0.656], ["O", 0.1939, 0.0655, 0.6993], ["O", 0.2712, 0.8279, 0.7055], ["Ti", 0.3542, 0.6601, 0.8857], ["O", 0.011, 0.671, 0.8624], ["N", 0.1332, 0.2958, 0.656], ["Ti", 0.9354, 0.7612, 0.8372], ["O", 0.6918, 0.1797, 0.917], ["O", 0.4353, 0.4375, 0.8339], ["Sc", 0.3204, 0.5295, 0.7149], ["O", 0.1966, 0.8561, 0.6526], ["Ti", 0.1674, 0.4879, 0.935], ["Ti", 0.1817, 0.0123, 0.9396], ["O", 0.3272, 0.8387, 0.8572], ["N", 0.3479, 0.1769, 0.9554], ["O", 0.6787, 0.3351, 0.9584], ["N", 0.5109, 0.012, 0.9576], ["N", 0.5556, 0.7142, 0.7974], ["O", 0.7468, 0.6503, 0.8332], ["N", 0.4624, 0.5214, 0.7485], ["Ti", 0.9711, 0.2731, 0.6779], ["O", 0.4366, 0.2209, 0.7855], ["O", 0.0123, 0.475, 0.9604], ["O", 0.2939, 0.9329, 0.7662]]}, "structure_after_r2scan": {"lattice_angstrom": [[9.567, 5.524, 0.0], [-9.567, 5.524, 0.0], [0.0, 0.0, 45.787]], "sites_fractional": [["Ga", 0.9926, 0.5, 0.6118], ["Ga", 0.1678, 0.8376, 0.6127], ["Ga", 0.9979, 0.9988, 0.6122], ["Ga", 0.1608, 0.3296, 0.6144], ["Ga", 0.3314, 0.6667, 0.615], ["Ga", 0.3326, 0.1641, 0.6102], ["Ga", 0.4918, 0.4943, 0.6145], ["Ga", 0.6641, 0.834, 0.6111], ["Ga", 0.4998, 0.0006, 0.6132], ["Ga", 0.6651, 0.3331, 0.6137], ["Ga", 0.8271, 0.6642, 0.6109], ["Ga", 0.83, 0.1673, 0.614], ["N", 0.1652, 0.667, 0.5998], ["N", 0.3347, 0.9993, 0.5978], ["N", 0.1643, 0.1649, 0.5985], ["N", 0.3276, 0.4991, 0.6001], ["N", 0.4963, 0.8322, 0.5992], ["N", 0.5002, 0.3337, 0.599], ["N", 0.6572, 0.663, 0.5986], ["N", 0.8318, 0.0016, 0.5986], ["N", 0.6641, 0.1675, 0.5989], ["N", 0.827, 0.498, 0.5976], ["N", 0.9982, 0.8314, 0.5985], ["N", 0.9976, 0.3345, 0.5992], ["Ga", 0.1671, 0.6668, 0.5567], ["Ga", 0.3339, 0.9997, 0.5557], ["Ga", 0.166, 0.1667, 0.556], ["Ga", 0.3324, 0.5001, 0.5571], ["Ga", 0.4989, 0.833, 0.5564], ["Ga", 0.5011, 0.3343, 0.5563], ["Ga", 0.6646, 0.6656, 0.5561], ["Ga", 0.8334, 0.0009, 0.5561], ["Ga", 0.6664, 0.167, 0.5564], ["Ga", 0.8322, 0.4992, 0.5556], ["Ga", 0.0003, 0.8333, 0.556], ["Ga", 0.9999, 0.3333, 0.5565], ["N", 0.0, 0.5, 0.5421], ["N", 0.1667, 0.8333, 0.5421], ["N", 0.0, 0.0, 0.5421], ["N", 0.1667, 0.3333, 0.5421], ["N", 0.3333, 0.6667, 0.5421], ["N", 0.3333, 0.1667, 0.5421], ["N", 0.5, 0.5, 0.5421], ["N", 0.6667, 0.8333, 0.5421], ["N", 0.5, 0.0, 0.5421], ["N", 0.6667, 0.3333, 0.5421], ["N", 0.8333, 0.6667, 0.5421], ["N", 0.8333, 0.1667, 0.5421], ["Ga", 0.0, 0.5, 0.4993], ["Ga", 0.1667, 0.8333, 0.4993], ["Ga", 0.0, 0.0, 0.4993], ["Ga", 0.1667, 0.3333, 0.4993], ["Ga", 0.3333, 0.6667, 0.4993], ["Ga", 0.3333, 0.1667, 0.4993], ["Ga", 0.5, 0.5, 0.4993], ["Ga", 0.6667, 0.8333, 0.4993], ["Ga", 0.5, 0.0, 0.4993], ["Ga", 0.6667, 0.3333, 0.4993], ["Ga", 0.8333, 0.6667, 0.4993], ["Ga", 0.8333, 0.1667, 0.4993], ["N", 0.1667, 0.6667, 0.4854], ["N", 0.3333, 1.0, 0.4854], ["N", 0.1667, 0.1667, 0.4854], ["N", 0.3333, 0.5, 0.4854], ["N", 0.5, 0.8333, 0.4854], ["N", 0.5, 0.3333, 0.4854], ["N", 0.6667, 0.6667, 0.4854], ["N", 0.8333, 1.0, 0.4854], ["N", 0.6667, 0.1667, 0.4854], ["N", 0.8333, 0.5, 0.4854], ["N", 0.0, 0.8333, 0.4854], ["N", 1.0, 0.3333, 0.4854], ["Ga", 0.1667, 0.6667, 0.4426], ["Ga", 0.3333, 1.0, 0.4426], ["Ga", 0.1667, 0.1667, 0.4426], ["Ga", 0.3333, 0.5, 0.4426], ["Ga", 0.5, 0.8333, 0.4426], ["Ga", 0.5, 0.3333, 0.4426], ["Ga", 0.6667, 0.6667, 0.4426], ["Ga", 0.8333, 1.0, 0.4426], ["Ga", 0.6667, 0.1667, 0.4426], ["Ga", 0.8333, 0.5, 0.4426], ["Ga", 0.0, 0.8333, 0.4426], ["Ga", 1.0, 0.3333, 0.4426], ["N", 0.0, 0.5, 0.4286], ["N", 0.1667, 0.8333, 0.4286], ["N", 0.0, 0.0, 0.4286], ["N", 0.1667, 0.3333, 0.4286], ["N", 0.3333, 0.6667, 0.4286], ["N", 0.3333, 0.1667, 0.4286], ["N", 0.5, 0.5, 0.4286], ["N", 0.6667, 0.8333, 0.4286], ["N", 0.5, 0.0, 0.4286], ["N", 0.6667, 0.3333, 0.4286], ["N", 0.8333, 0.6667, 0.4286], ["N", 0.8333, 0.1667, 0.4286], ["Ga", 0.0, 0.5, 0.3859], ["Ga", 0.1667, 0.8333, 0.3859], ["Ga", 0.0, 0.0, 0.3859], ["Ga", 0.1667, 0.3333, 0.3859], ["Ga", 0.3333, 0.6667, 0.3859], ["Ga", 0.3333, 0.1667, 0.3859], ["Ga", 0.5, 0.5, 0.3859], ["Ga", 0.6667, 0.8333, 0.3859], ["Ga", 0.5, 0.0, 0.3859], ["Ga", 0.6667, 0.3333, 0.3859], ["Ga", 0.8333, 0.6667, 0.3859], ["Ga", 0.8333, 0.1667, 0.3859], ["N", 0.1667, 0.6667, 0.3719], ["N", 0.3333, 1.0, 0.3719], ["N", 0.1667, 0.1667, 0.3719], ["N", 0.3333, 0.5, 0.3719], ["N", 0.5, 0.8333, 0.3719], ["N", 0.5, 0.3333, 0.3719], ["N", 0.6667, 0.6667, 0.3719], ["N", 0.8333, 1.0, 0.3719], ["N", 0.6667, 0.1667, 0.3719], ["N", 0.8333, 0.5, 0.3719], ["N", 0.0, 0.8333, 0.3719], ["N", 1.0, 0.3333, 0.3719], ["H", 0.3333, 1.0, 0.3496], ["H", 0.1667, 0.1667, 0.3496], ["H", 0.3333, 0.5, 0.3496], ["H", 0.5, 0.8333, 0.3496], ["H", 0.6667, 0.6667, 0.3496], ["H", 0.6667, 0.1667, 0.3496], ["H", 0.8333, 0.5, 0.3496], ["H", 0.0, 0.8333, 0.3496], ["H", 1.0, 0.3333, 0.3496], ["Ga", 0.0028, 0.4986, 0.0005], ["Ga", 0.1722, 0.8363, 0.9997], ["Ga", 0.006, 0.0001, 0.0008], ["Ga", 0.1725, 0.3355, 0.9988], ["Ga", 0.3363, 0.6684, 0.0022], ["Ga", 0.3377, 0.1692, 0.998], ["Ga", 0.5046, 0.504, 0.0], ["Ga", 0.6678, 0.8348, 0.9998], ["Ga", 0.5034, 0.0023, 0.9996], ["Ga", 0.6709, 0.3346, 0.9998], ["Ga", 0.8342, 0.665, 0.0008], ["Ga", 0.8367, 0.1665, 0.0005], ["N", 0.1675, 0.6677, 0.0139], ["N", 0.337, 0.0034, 0.0141], ["N", 0.172, 0.1701, 0.0136], ["N", 0.3366, 0.5016, 0.0143], ["N", 0.5029, 0.8361, 0.0145], ["N", 0.5041, 0.3359, 0.0134], ["N", 0.6695, 0.6705, 0.0143], ["N", 0.8374, 0.9993, 0.0134], ["N", 0.6707, 0.1681, 0.0141], ["N", 0.837, 0.4985, 0.0143], ["N", 0.003, 0.8308, 0.0139], ["N", 0.0047, 0.3319, 0.0138], ["Ga", 0.1663, 0.6671, 0.0567], ["Ga", 0.3341, 0.001, 0.0564], ["Ga", 0.1682, 0.1679, 0.0562], ["Ga", 0.3336, 0.4997, 0.0567], ["Ga", 0.5007, 0.8343, 0.0569], ["Ga", 0.5002, 0.3333, 0.0562], ["Ga", 0.6667, 0.6672, 0.0567], ["Ga", 0.8337, 0.9997, 0.0565], ["Ga", 0.6668, 0.1669, 0.0566], ["Ga", 0.8335, 0.4994, 0.0567], ["Ga", 0.0006, 0.8327, 0.0566], ["Ga", 0.001, 0.333, 0.0565], ["N", 0.0, 0.5, 0.0707], ["N", 0.1667, 0.8333, 0.0707], ["N", 0.0, 0.0, 0.0707], ["N", 0.1667, 0.3333, 0.0707], ["N", 0.3333, 0.6667, 0.0707], ["N", 0.3333, 0.1667, 0.0707], ["N", 0.5, 0.5, 0.0707], ["N", 0.6667, 0.8333, 0.0707], ["N", 0.5, 0.0, 0.0707], ["N", 0.6667, 0.3333, 0.0707], ["N", 0.8333, 0.6667, 0.0707], ["N", 0.8333, 0.1667, 0.0707], ["Ga", 0.0, 0.5, 0.1134], ["Ga", 0.1667, 0.8333, 0.1134], ["Ga", 0.0, 0.0, 0.1134], ["Ga", 0.1667, 0.3333, 0.1134], ["Ga", 0.3333, 0.6667, 0.1134], ["Ga", 0.3333, 0.1667, 0.1134], ["Ga", 0.5, 0.5, 0.1134], ["Ga", 0.6667, 0.8333, 0.1134], ["Ga", 0.5, 0.0, 0.1134], ["Ga", 0.6667, 0.3333, 0.1134], ["Ga", 0.8333, 0.6667, 0.1134], ["Ga", 0.8333, 0.1667, 0.1134], ["N", 0.1667, 0.6667, 0.1274], ["N", 0.3333, 1.0, 0.1274], ["N", 0.1667, 0.1667, 0.1274], ["N", 0.3333, 0.5, 0.1274], ["N", 0.5, 0.8333, 0.1274], ["N", 0.5, 0.3333, 0.1274], ["N", 0.6667, 0.6667, 0.1274], ["N", 0.8333, 1.0, 0.1274], ["N", 0.6667, 0.1667, 0.1274], ["N", 0.8333, 0.5, 0.1274], ["N", 0.0, 0.8333, 0.1274], ["N", 1.0, 0.3333, 0.1274], ["Ga", 0.1667, 0.6667, 0.1702], ["Ga", 0.3333, 1.0, 0.1702], ["Ga", 0.1667, 0.1667, 0.1702], ["Ga", 0.3333, 0.5, 0.1702], ["Ga", 0.5, 0.8333, 0.1702], ["Ga", 0.5, 0.3333, 0.1702], ["Ga", 0.6667, 0.6667, 0.1702], ["Ga", 0.8333, 1.0, 0.1702], ["Ga", 0.6667, 0.1667, 0.1702], ["Ga", 0.8333, 0.5, 0.1702], ["Ga", 0.0, 0.8333, 0.1702], ["Ga", 1.0, 0.3333, 0.1702], ["N", 0.0, 0.5, 0.1841], ["N", 0.1667, 0.8333, 0.1841], ["N", 0.0, 0.0, 0.1841], ["N", 0.1667, 0.3333, 0.1841], ["N", 0.3333, 0.6667, 0.1841], ["N", 0.3333, 0.1667, 0.1841], ["N", 0.5, 0.5, 0.1841], ["N", 0.6667, 0.8333, 0.1841], ["N", 0.5, 0.0, 0.1841], ["N", 0.6667, 0.3333, 0.1841], ["N", 0.8333, 0.6667, 0.1841], ["N", 0.8333, 0.1667, 0.1841], ["Ga", 0.0, 0.5, 0.2269], ["Ga", 0.1667, 0.8333, 0.2269], ["Ga", 0.0, 0.0, 0.2269], ["Ga", 0.1667, 0.3333, 0.2269], ["Ga", 0.3333, 0.6667, 0.2269], ["Ga", 0.3333, 0.1667, 0.2269], ["Ga", 0.5, 0.5, 0.2269], ["Ga", 0.6667, 0.8333, 0.2269], ["Ga", 0.5, 0.0, 0.2269], ["Ga", 0.6667, 0.3333, 0.2269], ["Ga", 0.8333, 0.6667, 0.2269], ["Ga", 0.8333, 0.1667, 0.2269], ["N", 0.1667, 0.6667, 0.2409], ["N", 0.3333, 1.0, 0.2409], ["N", 0.1667, 0.1667, 0.2409], ["N", 0.3333, 0.5, 0.2409], ["N", 0.5, 0.8333, 0.2409], ["N", 0.5, 0.3333, 0.2409], ["N", 0.6667, 0.6667, 0.2409], ["N", 0.8333, 1.0, 0.2409], ["N", 0.6667, 0.1667, 0.2409], ["N", 0.8333, 0.5, 0.2409], ["N", 0.0, 0.8333, 0.2409], ["N", 1.0, 0.3333, 0.2409], ["H", 0.3333, 1.0, 0.2631], ["H", 0.1667, 0.1667, 0.2631], ["H", 0.3333, 0.5, 0.2631], ["H", 0.5, 0.8333, 0.2631], ["H", 0.6667, 0.6667, 0.2631], ["H", 0.6667, 0.1667, 0.2631], ["H", 0.8333, 0.5, 0.2631], ["H", 0.0, 0.8333, 0.2631], ["H", 1.0, 0.3333, 0.2631], ["N", 0.7923, 0.6523, 0.6518], ["Ti", 0.8191, 0.8238, 0.6682], ["O", 0.5162, 0.3543, 0.9166], ["O", 0.0097, 0.3635, 0.9136], ["O", 0.1619, 0.4354, 0.7475], ["O", 0.2453, 0.5845, 0.8059], ["O", 0.494, 0.9682, 0.809], ["O", 0.686, 0.3454, 0.6553], ["N", 0.0293, 0.6047, 0.7447], ["O", 0.7252, 0.5439, 0.7117], ["O", 0.0487, 0.8553, 0.7448], ["N", 0.3542, 0.5229, 0.9129], ["O", 0.8534, 0.833, 0.707], ["Ti", 0.6924, 0.5194, 0.934], ["O", 0.2749, 0.3787, 0.7881], ["Ti", 0.4274, 0.0058, 0.8706], ["O", 0.2009, 0.5354, 0.861], ["O", 0.9676, 0.9619, 0.6518], ["Ti", 0.6228, 0.6283, 0.7278], ["O", 0.8262, 0.3054, 0.7053], ["O", 0.8049, 0.6281, 0.9621], ["Ti", 0.7063, 0.0198, 0.9351], ["O", 0.0099, 0.8089, 0.9144], ["O", 0.6494, 0.8411, 0.9591], ["Ti", 0.3003, 0.2889, 0.6706], ["Ti", 0.5822, 0.8962, 0.8347], ["Ti", 0.6745, 0.1811, 0.6787], ["O", 0.7558, 0.952, 0.8204], ["O", 0.19, 0.0591, 0.8117], ["N", 0.1953, 0.6686, 0.9129], ["O", 0.6101, 0.1125, 0.7559], ["Ti", 0.5612, 0.6153, 0.8334], ["Sc", 0.2114, 0.4025, 0.8316], ["O", 0.9073, 0.2662, 0.7563], ["Sc", 0.036, 0.0239, 0.7207], ["O", 0.3803, 0.0116, 0.9098], ["O", 0.6702, 0.6596, 0.9141], ["Ti", 0.075, 0.2711, 0.7726], ["O", 0.3371, 0.6967, 0.7488], ["Ti", 0.8136, 0.5267, 0.6727], ["N", 0.956, 0.9079, 0.86], ["Ti", 0.7543, 0.1049, 0.737], ["O", 0.4382, 0.4404, 0.6531], ["Ti", 0.3372, 0.816, 0.9382], ["O", 0.5928, 0.0162, 0.8639], ["O", 0.9292, 0.8877, 0.7999], ["Ti", 0.2232, 0.7706, 0.7425], ["Ti", 0.5404, 0.6789, 0.9335], ["N", 0.512, 0.5165, 0.9583], ["Ti", 0.105, 0.9081, 0.786], ["O", 0.1955, 0.2229, 0.8479], ["Ti", 0.3414, 0.2214, 0.828], ["O", 0.6661, 0.8357, 0.6524], ["O", 0.0434, 0.992, 0.9621], ["Ti", 0.7435, 0.8385, 0.7853], ["O", 0.3288, 0.6743, 0.9615], ["O", 0.129, 0.0781, 0.9079], ["O", 0.6542, 0.0214, 0.7031], ["O", 0.4927, 0.1421, 0.695], ["Sc", 0.1505, 0.6759, 0.6727], ["O", 0.2087, 0.8588, 0.9589], ["O", 0.8172, 0.9839, 0.9117], ["O", 0.5144, 0.0045, 0.6538], ["Ti", 0.0146, 0.6541, 0.9021], ["Ti", 0.5169, 0.1558, 0.9375], ["N", 0.0736, 0.7642, 0.809], ["Sc", 0.5189, 0.8431, 0.6772], ["O", 0.9762, 0.6693, 0.6943], ["O", 0.8266, 0.1543, 0.9599], ["O", 0.5244, 0.6895, 0.7038], ["O", 0.0261, 0.2474, 0.8122], ["O", 0.2042, 0.3622, 0.9582], ["Ti", 0.9547, 0.9368, 0.8997], ["N", 0.509, 0.7207, 0.857], ["O", 0.9742, 0.528, 0.6513], ["Ti", 0.4695, 0.0673, 0.7812], ["O", 0.4822, 0.8077, 0.9144], ["Ti", 0.8511, 0.3477, 0.9316], ["O", 0.3303, 0.1521, 0.6505], ["O", 0.9516, 0.1454, 0.7072], ["N", 0.8227, 0.1852, 0.6546], ["O", 0.7596, 0.9637, 0.7573], ["Ti", 0.3712, 0.5902, 0.7778], ["Sc", 0.0105, 0.0654, 0.8285], ["Ti", 0.3791, 0.3713, 0.9352], ["O", 0.7567, 0.7087, 0.7575], ["N", 0.1202, 0.1464, 0.758], ["Sc", 0.1692, 0.6762, 0.8345], ["O", 0.3091, 0.3419, 0.7091], ["Sc", 0.3404, 0.2965, 0.7555], ["O", 0.1102, 0.4772, 0.6965], ["Ti", 0.9118, 0.6826, 0.7302], ["O", 0.417, 0.1458, 0.8507], ["N", 0.8426, 0.4951, 0.9141], ["Ti", 0.0006, 0.4308, 0.7314], ["Ti", 0.3248, 0.0215, 0.6798], ["O", 0.3352, 0.6888, 0.6563], ["O", 0.2114, 0.0644, 0.7], ["O", 0.2799, 0.829, 0.7051], ["Ti", 0.3498, 0.6529, 0.8854], ["O", 0.001, 0.6591, 0.8617], ["N", 0.1411, 0.2912, 0.6554], ["Ti", 0.9305, 0.756, 0.837], ["O", 0.6875, 0.1739, 0.9171], ["O", 0.4275, 0.4311, 0.8333], ["Sc", 0.3186, 0.5273, 0.714], ["O", 0.1998, 0.8573, 0.6525], ["Ti", 0.1591, 0.4828, 0.9352], ["Ti", 0.1807, 0.0097, 0.9399], ["O", 0.3163, 0.8281, 0.8589], ["N", 0.3459, 0.1721, 0.9557], ["O", 0.6738, 0.3287, 0.9586], ["N", 0.5089, 0.0074, 0.9579], ["N", 0.5503, 0.7074, 0.7975], ["O", 0.7414, 0.6476, 0.8323], ["N", 0.4602, 0.5199, 0.7484], ["Ti", 0.984, 0.2683, 0.6778], ["O", 0.4321, 0.2169, 0.7871], ["O", 0.0089, 0.4719, 0.9605], ["O", 0.2927, 0.9307, 0.7668]]}, "definitions": "The barrier for holes is the channel's valence edge less the insulator's, and that for electrons is the insulator's conduction edge less the channel's. By our own rule, the glass's valence edge passes over one filled level for every 20 anions, which in oxides usually puts it 0.2 to 0.7 eV under the highest, and with nitrogen can put it further. Its conduction edge passes over up to as many empty levels that are spread over fewer than ten atoms.", "run_times": ["r²SCAN and HSE06 on the channel's crystal (4 atoms): 11 s on 16 vCPUs (Intel Xeon).", "melt, quench and vibrations of the glass with PET-MAD, 6 runs (109 atoms): 1,769 to 2,134 s each on 4 vCPUs (AMD EPYC).", "r²SCAN relaxation of the glass in the DFT code, 6 runs (109 atoms): 274 to 706 s each on 16 vCPUs (Intel Xeon).", "levels of the glass in the DFT code, once with HSE06 and twice with dielectric-dependent PBE0, 6 runs (109 atoms): 483 to 839 s each on 16 vCPUs (Intel Xeon).", "melt and quench of the insulator on the channel with PET-MAD, 10 runs (288 atoms): 1,456 to 1,763 s each on 16 vCPUs (AMD EPYC).", "r²SCAN relaxation of the stack in the DFT code, 10 runs (378 atoms): 336 to 962 s each on 16 vCPUs (AMD EPYC, Intel Xeon)."]}